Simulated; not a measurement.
{"formula": "C17H18O3", "space_group": "P-1", "property": "spin–orbit splittings at the band edges", "method": {"name": "r²SCAN with spin–orbit coupling", "program": "dft", "known_error": "In our tests on 11 semiconductors with no atom heavier than tellurium, r²SCAN's split-off energies were typically 5% under the measured ones (in Carrier and Wei, arXiv:cond-mat/0403409), while its gaps are usually too narrow, and its spin splittings have had only one test against measurement (Sakano et al., arXiv:1205.3005)."}, "notes": ["The bands, and so the gap, were made self-consistent with spin–orbit coupling, with no atom moved.", "The crystal has an inversion, which with time reversal keeps every level twofold, so no band's spins are split.", "Coordinates of k are in the reciprocal axes of the conventional cell.", "The remaining notes are on the crystal's structure and ground state.", "In a crystal of molecules, the gap in r²SCAN+rVV10 was typically 35 to 45% narrower than by G₀W₀ in our tests."], "structure": {"cell": {"a": 6.182, "b": 9.144, "c": 11.666, "alpha": 87.42, "beta": 88.63, "gamma": 86.6}, "sites": [["C", "2i", 0.0272, 0.252, 0.4312], ["C", "2i", 0.0224, 0.915, 0.1997], ["C", "2i", 0.0643, 0.8701, 0.3262], ["C", "2i", 0.0695, 0.2607, 0.3137], ["C", "2i", 0.0738, 0.5889, 0.154], ["C", "2i", 0.0915, 0.31, 0.9027], ["C", "2i", 0.1436, 0.1949, 0.6314], ["C", "2i", 0.1672, 0.1731, 0.8364], ["C", "2i", 0.1931, 0.2136, 0.5088], ["C", "2i", 0.2078, 0.6608, 0.9795], ["C", "2i", 0.2481, 0.5719, 0.0853], ["C", "2i", 0.2615, 0.2256, 0.7222], ["C", "2i", 0.2785, 0.2296, 0.2707], ["C", "2i", 0.3323, 0.0824, 0.9091], ["C", "2i", 0.4023, 0.1813, 0.464], ["C", "2i", 0.4444, 0.1893, 0.3464], ["C", "2i", 0.4664, 0.4229, 0.6468], ["H", "2i", 0.0261, 0.9684, 0.8088], ["H", "2i", 0.0617, 0.7112, 0.7451], ["H", "2i", 0.0485, 0.5387, 0.2386], ["H", "2i", 0.1046, 0.963, 0.3758], ["H", "2i", 0.1369, 0.7258, 0.5363], ["H", "2i", 0.1665, 0.8968, 0.1451], ["H", "2i", 0.2013, 0.7886, 0.3332], ["H", "2i", 0.2365, 0.3679, 0.9211], ["H", "2i", 0.2549, 0.042, 0.9884], ["H", "2i", 0.3114, 0.2351, 0.179], ["H", "2i", 0.3087, 0.4746, 0.6231], ["H", "2i", 0.3957, 0.5046, 0.1], ["H", "2i", 0.3981, -0.0119, 0.8626], ["H", "2i", 0.3932, 0.8373, 0.6866], ["H", "2i", 0.4658, 0.1481, 0.9316], ["H", "2i", 0.4385, 0.4984, 0.3124], ["H", "2i", 0.4493, 0.6149, 0.4308], ["H", "2i", 0.4699, 0.856, 0.4775], ["O", "2i", 0.008, 0.7314, 0.9886], ["O", "2i", 0.3208, 0.6752, 0.8937], ["O", "2i", 0.4386, 0.305, 0.7294]], "relaxed_in": "r²SCAN+rVV10", "starting_structure": "a measured one from the Crystallography Open Database"}, "values": {"r²SCAN_gap_without_the_coupling_eV": 2.56, "r²SCAN_gap_with_the_coupling_eV": 2.56, "valence_top_at": "zone-boundary point k = (0, 0.5, 0)", "conduction_bottom_at": "zone-boundary point k = (0.5, 0.5, 0)", "valence_spin_splitting_meV": 0, "valence_spin_splitting_coefficient_α_eV_Å": 0, "conduction_spin_splitting_meV": 0, "conduction_spin_splitting_coefficient_α_eV_Å": 0}, "ground_state": {"method": "r²SCAN+rVV10", "program": "dft", "energy_above_hull_meV_per_atom": 191, "magnetic_order": "none"}, "notes_on_the_results": {"notes": ["Without the coupling, neither edge is a threefold level that lies clear of the other bands, so no split-off energy is given."]}, "run_times": {"this_property": ["r²SCAN single point, 2 runs (76 atoms): 8 s (16 k-points) and 36 s (64 k-points) on 16 vCPUs (Intel Xeon).", "r²SCAN single point with band energies, 2 runs (76 atoms, 16 k-points): 24 s (bands at 29 k-points) and 36 s (bands at 85 k-points) on 16 vCPUs (Intel Xeon).", "r²SCAN+SOC single point with band energies (76 atoms, 16 k-points, with a search for the band edges over many further k-points): 38 s on 16 vCPUs (Intel Xeon).", "Together these used 38 vCPU-minutes."]}}